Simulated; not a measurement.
{"formula": "LaCuO3", "space_group": "P2_1/c", "property": "effective masses", "method": {"name": "r²SCAN without spin–orbit coupling or phonons, as the bare bands' conductivity masses, averaged over each edge's carriers at 300 K", "program": "The DFT code and BoltzTraP2 26.3.1"}, "notes": ["A carrier's mass is the harmonic mean over directions.", "The distance to the next band is the least at one k-point, among the states within 0.1 eV of the edge.", "Coordinates of k are in the reciprocal axes of the conventional cell.", "The remaining notes are on the crystal's structure and ground state.", "In our tests on oxides and fluorides of Cu or Ag that is beyond divalent, the gap in r²SCAN was typically 45 to 65% narrower than HSE06's, which may itself be too wide."], "caution": "Some of these results are doubtful; see the notes after them.", "structure": {"cell": {"a": 7.138, "b": 4.978, "c": 9.357, "beta": 115.57}, "sites": [["La", "4e", 0.2179, 0.2389, 0.1317], ["Cu", "4e", 0.4098, 0.7199, 0.0313], ["O", "4e", 0.1491, 0.7231, 0.5166], ["O", "4e", 0.3218, 0.0983, 0.4197], ["O", "4e", 0.4794, 0.0011, 0.8344]], "relaxed_in": "r²SCAN", "starting_structure": "a calculated one from the Alexandria database"}, "values": {"electron_mass_mₑ": 11, "electron_masses_by_direction_mₑ": {"along [10−1]": 9.0, "at 17° from [101]": 12, "along b": 12}, "electron_density_of_states_mass_mₑ": 12, "effective_density_of_conduction_states_at_300_K_per_cm3": 1e+21, "conduction_bottom_at": "zone-boundary point k = (0.5, 0, 0)", "distance_to_the_next_conduction_band_eV": 0.0, "hole_mass_mₑ": 3.6, "hole_masses_by_direction_mₑ": {"at 2° from c": 2.4, "along b": 3.0, "at 2° from the normal to the bc plane": 16}, "hole_density_of_states_mass_mₑ": 7.9, "effective_density_of_valence_states_at_300_K_per_cm3": 5.5e+20, "valence_top_at": "near k = (0.17, 0.3, 0)", "distance_to_the_next_valence_band_eV": 0.0}, "ground_state": {"method": "r²SCAN", "program": "dft", "energy_above_hull_meV_per_atom": 130, "magnetic_order": "none"}, "notes_on_the_results": {"notes": ["The gap of these bands, 1.22 eV, is well under HSE06's with spin–orbit coupling, 2.67, but HSE06 can overstate the gaps of such compounds, so either may be the nearer.", "The remaining notes are on the crystal's structure and ground state.", "The crystal lies 130 meV per atom above another structure of this formula, a measured one (COD 1551940) in space group R-3c."], "on_the_method": {"known_error": "We have no test on bands as narrow as its electrons' and holes', whose masses depend strongly on the functional, and whose real carriers often hop as small polarons."}}, "run_times": {"this_property": ["r²SCAN single point with band energies, 5 runs (20 atoms, 36 k-points): from 12 s (bands at 56 k-points) to 33 s (bands at 292 k-points) on 16 vCPUs, summing to 1.9 min.", "r²SCAN single point with band energies (20 atoms, 36 k-points, bands at 1 k-point): 11 s on 4 vCPUs (Intel Xeon).", "BoltzTraP2, band interpolation and Boltzmann transport (20 atoms, 10 bands, 576 irreducible k-points): 7 s on 4 vCPUs (AMD EPYC).", "Together these used 32 vCPU-minutes."]}}